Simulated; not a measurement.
{"formula": "Mg3Si6P8", "space_group": "P4_332", "property": "Bader charges", "method": {"name": "r²SCAN, with Bader's analysis of the density", "program": "our DFT code", "known_error": "In our tests on over 100 crystals, our DFT code's and VASP's mean charges of an element differed by 0.01 e in the median, and by about 0.3 e at most, in perchlorates, where our DFT code's match a calculation with all the electrons."}, "notes": ["Sites are numbered by element in the order of the structure's list, and are given only where an element's atoms differ by 0.05 e or more.", "A Bader charge is not an oxidation state: in a salt it's usually smaller, and in an alloy it also counts how the atoms share the space.", "Our own script averages the atoms' charges, and gives any maximum of the density on a bond between two like atoms of a non-metal or metalloid to those atoms.", "The remaining notes are on the crystal's structure and ground state.", "The gap in r²SCAN is typically 20 to 30% too narrow, by our tests."], "structure": {"cell": {"a": 11.287}, "sites": [["Mg", "4a", 0.125, 0.125, 0.125], ["Mg", "8c", 0.4888, 0.4888, 0.4888], ["Si", "24e", 0.049, 0.3198, 0.4205], ["P", "8c", 0.3537, 0.3537, 0.3537], ["P", "24e", 0.1117, 0.1374, 0.3757]], "relaxed_in": "r²SCAN", "starting_structure": "a calculated one from the Open Quantum Materials Database"}, "values": {"mean_charges_e": {"Mg": 1.63, "Si": 1.53, "P": -1.76}, "charges_of_unlike_sites_e": {"P1": -1.66, "P2": -1.8}, "mean_basin_volumes_Å3": {"Mg": 7.0, "Si": 11.1, "P": 34.0}}, "ground_state": {"method": "r²SCAN", "program": "our DFT code", "energy_above_hull_meV_per_atom": 8, "magnetic_order": "none"}, "run_times": {"this_property": ["Our DFT code, r²SCAN single point with Bader charges (68 atoms, 32 k-points): 58 s on 16 vCPUs (AMD EPYC)."]}}